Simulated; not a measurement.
{"formula": "GdScGe2O7", "space_group": "C2", "property": "effective masses", "method": {"name": "r²SCAN without spin–orbit coupling or phonons, as the bare bands' conductivity masses, averaged over each edge's carriers at 300 K", "program": "The DFT code and BoltzTraP2 26.3.1", "known_error": "We have no test on magnets, whose masses depend strongly on the functional."}, "notes": ["A carrier's mass is the harmonic mean over directions.", "The distance to the next band is the least at one k-point, among the states within 0.1 eV of the edge.", "A density-of-states mass is that of one band with both spins which would hold as many carriers.", "Spin–orbit coupling on its heavy atoms can change the masses markedly.", "The moments are held in their order, which a real crystal may have lost at 300 K. Another order, even of nearly the same energy, can halve or double a heavy mass.", "The remaining notes are on the crystal's structure and ground state.", "The gap in r²SCAN is typically 20 to 30% too narrow, by our tests.", "r²SCAN can choose the wrong magnetic order, or give one to a crystal that really has none."], "caution": "The crystal's structure or ground state is in some doubt; see the notes after the results.", "structure": {"cell": {"a": 6.894, "b": 8.835, "c": 4.876, "beta": 101.05}, "sites": [["Gd", "2a", 0, 0, 0], ["Sc", "2a", 0, 0.6048, 0], ["Ge", "4c", 0.2267, 0.2877, 0.4167], ["O", "2b", 0, 0.2246, 0.5], ["O", "4c", 0.1056, 0.7955, 0.2681], ["O", "4c", 0.2095, 0.454, 0.2203], ["O", "4c", 0.2336, 0.6333, 0.7908]], "relaxed_in": "r²SCAN", "starting_structure": "a calculated one from the Alexandria database"}, "values": {"electron_mass_mₑ": 0.49, "electron_masses_by_direction_mₑ": {"at 22° from c": 0.42, "across that direction": 0.53}, "electron_density_of_states_mass_mₑ": 0.31, "effective_density_of_conduction_states_at_300_K_per_cm3": 4.4e+18, "conduction_bottom_at": "Γ", "distance_to_the_next_conduction_band_of_its_spin_eV": 0.36, "distance_to_the_conduction_bottom_of_the_other_spin_eV": 0.07, "hole_mass_mₑ": 3.0, "hole_masses_by_direction_mₑ": {"at 9° from [10−1]": 1.4, "at 11° from [101]": 5.4, "along b": 7.7}, "hole_density_of_states_mass_mₑ": 3.5, "effective_density_of_valence_states_at_300_K_per_cm3": 1.6e+20, "valence_top_at": "Γ", "distance_to_the_next_valence_band_of_its_spin_eV": 0.08, "distance_to_the_valence_top_of_the_other_spin_eV": 0.06}, "ground_state": {"method": "r²SCAN", "program": "dft", "energy_above_hull_meV_per_atom": 3, "magnetic_order": "ferromagnetic", "kind_of_order_is_decided_in_this_method": false}, "notes_on_the_results": {"notes": ["The remaining notes are on the crystal's structure and ground state.", "The magnetic order is undecided, since the lowest states are too close to rank with confidence.", "The gap depends on the order: in r²SCAN and on the same k-points, another state, with opposed spins and no net moment, has a gap that is 0.06 eV wider."]}, "run_times": {"this_property": ["r²SCAN single point with band energies, 6 runs (11 atoms, 288 k-points, spin-polarised): from 17 s (bands at 1 k-point) to 46 s (bands at 320 k-points) on 16 vCPUs, summing to 3.0 min.", "BoltzTraP2, band interpolation and Boltzmann transport (11 atoms, 11 bands, 559 irreducible k-points): 14 s on 4 vCPUs (AMD EPYC).", "Together these used 49 vCPU-minutes."]}}